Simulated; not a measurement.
{"formula": "Bi2In4S9", "space_group": "P-3c1", "property": "point defect", "of": {"defect": "interstitial In"}, "method": {"name": "r²SCAN supercell at one k-point, searched from several starting structures in PBEsol, corrected for its size, and set against HSE06's band edges", "program": "VASP 6.6.1, with our DFT code for the band edges and the permittivity, and pydefect 0.10.1 for the correction"}, "notes": ["Charges from +3 to −1 were calculated, in a supercell of 90 atoms whose images lie 11.7 Å apart. There, at one mean-value k-point, away from Γ, VASP relaxed twelve defect structures with PBEsol, and then, with r²SCAN, the best at each charge that the defect held. A relaxation stops, often at its first step in the second functional, once it is predicted to gain under 4 meV more in the first or 8 meV in the second, and that gain is counted. One that runs out of steps may have up to 50 meV left. The size correction (after Kumagai and Oba) uses a static permittivity of 25 to 29 by axis.", "Only its likeliest places were calculated, so a lower one may have been missed. Only the nearest neighbours are listed, so longer bonds may be left out.", "The remaining notes are on the crystal's structure and ground state.", "Without spin–orbit coupling, the gap in r²SCAN of a compound of Pb, Bi or Po can be far wider than the real one, as it is in PbTe and Bi₂Te₃.", "With spin–orbit coupling a gap in r²SCAN is usually too narrow, so it needn't be nearer the real one than the gap without."], "caution": "Some of these results are doubtful; see the notes after them.", "values": {"host_band_gap_eV": 1.95, "stable_charges": [3, 1, 0], "further_charges_may_be_stable": true, "transition_levels": [{"charges": "+3/+1", "above_valence_band_eV": 1.42, "below_conduction_band_eV": 0.53}, {"charges": "+1/0", "above_valence_band_eV": null, "below_conduction_band_eV": null}], "formation_energy_with_fermi_level_at_valence_band_top_eV": {"+3": -2.48, "+1": 0.37, "0": null}, "formation_energy_with_fermi_level_in_mid_gap_eV": 0.45, "growth_for_these_energies": {"favours_the_defect": "most", "chemical_potentials_from_elements_at_0_K_eV": {"In": -0.82}, "in_equilibrium_with": ["the phases into which the crystal would decompose, in its place", "elemental Bi", "solid In₂S₃ from the Materials Project", "solid BiInS₃ (structure by analogy)"]}, "opposite_growth": {"chemical_potentials_from_elements_at_0_K_eV": {"In": -1.92}, "in_equilibrium_with": ["the phases into which the crystal would decompose, in its place", "elemental S", "solid In₂S₃ from the Materials Project"], "adds_to_formation_energy_eV": 1.1}}, "structure": {"cell": {"a": 6.765, "c": 18.208}, "sites": [["Bi", "4c", 0, 0, 0.146], ["In", "4d", "1/3", "2/3", 0.0199], ["In", "4d", "1/3", "2/3", 0.3154], ["S", "6f", 0.32, 0, 0.25], ["S", "12g", 0.0343, 0.3829, 0.919]], "relaxed_in": "r²SCAN", "starting_structure": "a calculated one from the Alexandria database"}, "ground_state": {"method": "r²SCAN", "program": "our DFT code", "energy_above_hull_meV_per_atom": 54, "magnetic_order": "none"}, "notes_on_the_results": {"notes": ["Aligned by the mean electrostatic potential, HSE06's valence-band top lies 0.26 eV below r²SCAN's, and its conduction-band bottom 0.10 eV above r²SCAN's, whose gap is 1.59 eV with the supercell's settings. These values leave out spin–orbit coupling, which narrows the ground state's gap by 0.22 eV. Unless it is said below, a deep level stays put while those edges move, so its depth changes by that edge's shift.", "The level (+3/+1) is where those two charges cross, but the charge +2 may be stable between them, since the search for a trapped electron found only one that has at most a quarter of its orbital on any one atom, and whose depth this method can't give. Such a carrier can still be a small polaron that one atom shares with its neighbours. By r²SCAN or r²SCAN+rVV10, with the self-interaction taken out, most that we examined had over two thirds of their orbital on seven atoms. The charge of +1 may not be stable at all, since the state at a charge of +2 may lie lower. The level (+1/0) isn't settled: at a charge of 0, its electron might trap itself in so polar a crystal, and no distortion that would trap it was calculated. It isn't known whether the defect can turn negative.", "At a charge of +3, it has 6 S at 2.62 to 2.67 Å and 1 In at 3.14 Å. At a charge of +1, it has 6 S at 2.65 to 2.69 Å and 2 In at 3.21 Å.", "These energies put the crystal 54 meV per atom above its competing phases of other formulas, so it is taken as level with them, which narrows the chemical potentials' range or fixes them. From its element at 0 K, whatever else that would form, it costs 0.82 eV less.", "These further numbers aren't settled. A state at a charge of +2 isn't counted, since a carrier might trap itself more deeply. If it is counted, then by r²SCAN's own states, at +3, +2, +1, 0 and −1, (+3/+1) lies 0.53 eV below the conduction-band bottom, the metastable (+3/+2) lies 0.46 eV below the conduction-band bottom and (+1/0) lies 0.26 eV inside the conduction band. A carrier in a wide orbital is counted from its band edge there, and moves with it from r²SCAN to HSE06. The energy of an electron in a wide orbital depends on the cell. At its one k-point, the perfect crystal's lowest empty level lies 0.24 eV above the conduction-band bottom. At a charge of +2 the search for a trapped electron found one that is bound by 0.54 eV, but only 18% of it lies on its leading atom. The distortion that traps the electron costs 0.30 eV, so that its light would peak at 1.10 eV.", "These numbers aren't settled, and are only for information. With the Fermi level at the valence-band top, the formation energy came out at 2.31 eV or less at a charge of 0. A bound isn't a run's energy, but that of the next charge with a weakly bound carrier added.", "With the Fermi level at the valence-band top, the formation energy is 4.62 eV at a charge of −1. By these runs that charge is never stable, and in a larger cell the defect may not keep it.", "With the Fermi level less than 0.83 eV above the valence-band top its energy is below zero, so it would form until it had pushed the Fermi level back. No growth is in equilibrium with so unstable a crystal. Its own atoms' chemical potentials are on average 0.05 eV higher than those that are used, and one element's may be many times that, which would shift the formation energies, but not the levels.", "The remaining notes are on the crystal's structure and ground state.", "Another structure of this formula, a measured one (COD 2107395) in space group P2_1/m, lies 48 meV per atom below the crystal.", "The ground state's band edges weren't searched for again with spin–orbit coupling, so its gap with that may be too wide."], "on_the_method": {"known_error": "This sort of defect wasn't checked systematically, but donors' levels deeper than 0.1 eV were 0.4 eV from measured ones on average, and anion vacancies' 0.6 eV; formation energies were 0.5 eV off for Schottky and Frenkel pairs, nearly all in halides, and a like calculation of neutral oxygen vacancies was 0.8 eV off."}}, "run_times": {"this_property": ["Our DFT code, r²SCAN single point (30 atoms, 36 k-points): 20 s on 4 vCPUs (AMD EPYC).", "Our DFT code, HSE06 single point with band energies (30 atoms, 36 k-points, bands at 2 k-points): 3.6 min on 32 vCPUs (AMD EPYC).", "Our DFT code, r²SCAN single point with band energies (30 atoms, 36 k-points, bands at 4 k-points): 18 s on 16 vCPUs (AMD EPYC).", "Our DFT code, r²SCAN DFPT Γ-point phonons, permittivity and Born charges with their ground state (30 atoms, 36 k-points, further k-points of its own for the field's response): 2.3 min on 16 vCPUs (AMD EPYC).", "pydefect, finite-size charge corrections, 25 runs: 2 to 5 s each on 4 vCPUs (AMD EPYC), summing to 71 s.", "Its runs, timed or not, include those on the perfect crystal, and any on an element, but not those behind its hull of competing phases."]}}